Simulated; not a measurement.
{"formula": "YZnInTe3", "space_group": "P2_1/m", "property": "orbital make-up of the electronic states", "method": {"name": "r²SCAN+rVV10, with Löwdin's projections of the states", "program": "our DFT code", "known_error": "In our tests on 61 crystals, our DFT code and VASP agreed within 0.05 eV on a centre and 1 point on a share nine times in ten, but another choice of orbitals often changes a share by 10 to 60% of itself, and typically moves a centre by 0.1 eV, or by 0.3 for an early metal's d and 0.7 for a metal's p."}, "notes": ["Our DFT code projects the states on free atoms' orbitals, made orthogonal by Löwdin's method, and our own script averages over energy, so counts and shares are approximate.", "A shell's centre is the mean energy of the middle 80% of its filled states, over all its element's atoms, and its marks are the means around their 10% and 90% points. Its count includes its share of the bonds, so a formally empty shell has one too.", "In our tests against measurement (in arXiv:1505.05245 and arXiv:2007.11150), r²SCAN put the d states of Zn and Cd 1.6 to 3.2 eV too high.", "Energies are from the valence-band top, and states are counted down to −17 eV. A shell may have gaps between its marks, so its centre is a mean and needn't be a level. Weight in a distant band can pull a mark far out, and the centre too.", "The shares of the highest filled and the lowest empty state are means over any states that are degenerate with them. Those within 0.3 eV can differ, since a flatter band nearby can outweigh that state.", "The rest of the states lies in shells that aren't named, such as most elements' outer s, or in no orbital, as between the atoms. At the lowest empty state it is so large that the named shells are a poor description. Most metals' empty p shells aren't projected on, so their neighbours' counts and shares take in part of that weight.", "The d shell of Y is wide enough to take in part of the neighbours' states, so its weight in the filled states can be too high.", "These states are calculated without spin–orbit coupling, which would split In 5p and Te 5p.", "The remaining notes are on the crystal's structure and ground state.", "Without spin–orbit coupling, a narrow gap in r²SCAN+rVV10 of a compound of Sb, Te, Hg or Tl can be too wide as well as too narrow."], "caution": "The crystal's structure or ground state is in some doubt; see the notes after the results.", "structure": {"cell": {"a": 9.376, "b": 4.321, "c": 9.929, "beta": 105.98}, "sites": [["Y", "2e", 0.1727, 0.25, 0.1444], ["Zn", "2e", 0.5843, 0.25, 0.6032], ["In", "2e", 0.7036, 0.25, 0.2189], ["Te", "2e", 0.0484, 0.25, 0.8252], ["Te", "2e", 0.2871, 0.25, 0.476], ["Te", "2e", 0.6003, 0.25, 0.8731]], "relaxed_in": "r²SCAN+rVV10", "starting_structure": "a calculated one from the Open Quantum Materials Database"}, "values": {"filled_shells": {"Y 4d": {"electrons_per_atom": 1.9, "centre_eV": null, "lower_mark_eV": null, "upper_mark_eV": -1.2}, "Zn 3d": {"electrons_per_atom": 10.0, "centre_eV": -7.63, "lower_mark_eV": -7.8, "upper_mark_eV": -7.5}, "In 5s": {"electrons_per_atom": 1.9, "centre_eV": -3.53, "lower_mark_eV": -5.8, "upper_mark_eV": -0.8}, "In 5p": {"electrons_per_atom": 1.1, "centre_eV": null, "lower_mark_eV": null, "upper_mark_eV": -1.8}, "Te 5s": {"electrons_per_atom": 1.8, "centre_eV": -11.22, "lower_mark_eV": -11.9, "upper_mark_eV": -8.6}, "Te 5p": {"electrons_per_atom": 4.7, "centre_eV": -2.62, "lower_mark_eV": -4.9, "upper_mark_eV": -1.2}}, "shares_within_0.3_eV_of_the_valence_band_top_percent": {"Te 5p": 60, "In 5s": 28, "Y 4d": 5, "In 5p": 2, "Te 5s": 2, "the rest": 3}, "shares_within_0.3_eV_of_the_conduction_band_bottom_percent": {"Y 4d": 27, "In 5p": 18, "Te 5p": 11, "Te 5s": 4, "In 5s": 1, "the rest": 39}, "shares_of_the_highest_filled_state_percent": {"Te 5p": 62, "In 5s": 29, "In 5p": 2, "Te 5s": 2, "Y 4d": 2, "the rest": 4}, "shares_of_the_lowest_empty_state_percent": {"In 5p": 21, "Y 4d": 11, "Te 5p": 7, "Te 5s": 6, "the rest": 54}}, "ground_state": {"method": "r²SCAN+rVV10", "program": "our DFT code", "energy_above_hull_meV_per_atom": 59, "magnetic_order": "none"}, "notes_on_the_results": {"notes": ["Part of Y 4d lies far down, among the s bands, which pull its lower mark down to −9.4 eV, and can pull its centre too, which comes out at −3.04 eV, so neither is given as a value.", "Part of In 5p lies far down, among the s bands, which pull its lower mark down to −11.3 eV, and can pull its centre too, which comes out at −4.55 eV, so neither is given as a value.", "The remaining notes are on the crystal's structure and ground state.", "The crystal's relaxation moved far from the starting structure."]}, "run_times": {"this_property": ["Our DFT code, r²SCAN+rVV10 single point with density of states (12 atoms, 84 k-points, 468-point k-mesh for the density of states): 65 s on 16 vCPUs (Intel Xeon)."]}}